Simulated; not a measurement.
{"formula": "Bi2TeSe2", "space_group": "R-3m", "property": "effective masses", "method": {"name": "HSE06 with spin–orbit coupling and without phonons, as the bare bands' conductivity masses, averaged over each edge's carriers at 300 K", "program": "dft"}, "notes": ["The remaining notes are on the crystal's structure and ground state.", "The ground state's two gaps alone don't show whether spin–orbit coupling has inverted the bands.", "Without spin–orbit coupling, the gap in r²SCAN+rVV10 of a compound of Pb, Bi or Po can be far wider than the real one, as it is in PbTe and Bi₂Te₃.", "With spin–orbit coupling a gap in r²SCAN+rVV10 is usually too narrow, unless the bands are inverted, so it needn't be nearer the real one than the gap without."], "caution": "Some of these results are doubtful; see the notes after them.", "values": {"electron_mass_mₑ": 0.086, "electron_mass_in_the_lightest_direction_mₑ": 0.06, "electron_mass_in_the_heaviest_direction_mₑ": 0.66, "electron_density_of_states_mass_mₑ": 0.11, "effective_density_of_conduction_states_at_300_K_per_cm3": 9.4e+17, "hole_mass_mₑ": 0.36, "hole_mass_in_the_lightest_direction_mₑ": 0.27, "hole_mass_in_the_heaviest_direction_mₑ": 1.1, "hole_density_of_states_mass_mₑ": 0.66, "effective_density_of_valence_states_at_300_K_per_cm3": 1.3e+19}, "structure": {"cell": {"a": 4.235, "c": 29.878}, "sites": [["Bi", "6c", 0, 0, 0.4043], ["Te", "3a", 0, 0, 0], ["Se", "6c", 0, 0, 0.2122]], "relaxed_in": "r²SCAN+rVV10", "starting_structure": "a calculated one from the Materials Project"}, "ground_state": {"method": "r²SCAN+rVV10", "program": "dft", "energy_above_hull_meV_per_atom": 41, "magnetic_order": "none"}, "notes_on_the_results": {"notes": ["Electrons at 300 K, from the DFT code's levels in HSE06, with spin–orbit coupling. The sums are on a k-mesh of 187,272 points, which is filled where there are carriers. HSE06's levels were found at 125 distinct points, and give a gap of 0.20 eV. The electrons lie in one valley at Γ.", "Over all their valleys, the conductivity mass is 0.060 mₑ in the ab plane and 0.66 along c, with a harmonic mean of 0.086. The density-of-states mass is 0.11 mₑ, and so the complexity factor is 1.5, which is that mass over the conductivity mass's harmonic mean in all three directions, both unrounded, to the power 3/2. Among the calculated states within 0.1 eV of the edge, the next band lies at least 1.31 eV higher at the same wavevector.", "The least direct gap is only 0.20 eV. Light masses often go nearly as that gap, and then share HSE06's error in it. Their mean at 300 K can be well above the mass at the edge itself.", "Holes at 300 K, from the DFT code's levels in HSE06, with spin–orbit coupling. The sums are on a k-mesh of 43,200 points, which is filled where there are carriers. HSE06's levels were found at 357 distinct points, and give a gap of 0.20 eV. The holes lie in one valley at Γ.", "Over all their valleys, the conductivity mass is 0.27 mₑ in the ab plane and 1.13 along c, with a harmonic mean of 0.36. The density-of-states mass is 0.66 mₑ, and so the complexity factor is 2.5, which is that mass over the conductivity mass's harmonic mean in all three directions, both unrounded, to the power 3/2. Among the calculated states within 0.1 eV of the edge, the next band lies at least 0.20 eV lower at the same wavevector.", "The remaining notes are on the crystal's structure and ground state.", "Another structure of this formula, one from the Materials Project in space group R3m, lies 40 meV per atom below the crystal."], "on_the_method": {"known_error": "We have no test on so narrow a gap, and in our tests on 15 crystals without moments and with gaps over 1 eV, HSE06's electron masses were typically 10% from the measured ones, while holes' are less sure."}}, "run_times": {"this_property": ["HSE06 single point with band energies (5 atoms, 100 k-points, bands at 6 k-points): 72 s on 16 vCPUs (AMD EPYC).", "r²SCAN single point with band energies, 2 runs (5 atoms, 49 k-points, bands at 58 k-points): 8 to 9 s each on 4 vCPUs (Intel Xeon).", "r²SCAN+SOC single point with band energies, 2 runs (5 atoms, 49 k-points, bands at 58 k-points): 19 to 28 s each on 16 vCPUs.", "HSE06+SOC single point with band energies, 41 runs (5 atoms, 50 k-points): from 90 s (bands at 2 k-points) to 16 min (bands at 20 k-points) on 16 vCPUs, summing to 4.2 h.", "Together these used 68 vCPU-hours."]}}